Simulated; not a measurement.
{"title": "SiH₂Cl* → SiH₂* + Cl*, at two neighbouring rebonded atoms at a step's foot (Si–SiH₂Cl and Si–Cl) on Si(001)-2×1 with rebonded SB steps", "sort": "decomposition of an adsorbed fragment", "process": "epitaxy on Si from the vapour, or its doping, pretreatment or contamination", "equation": "SiH₂Cl* → SiH₂* + Cl*", "surface": "Si(001)-2×1 with rebonded SB steps: a strip of the top layer, three dimers long, that repeats every eight surface spacings. The steps cross its dimer rows, and the lower terrace's first atoms are bonded to their edges. It is clean but for the reacting site. The site is two neighbouring rebonded atoms at a step's foot (Si and Si), of which the first bears SiH₂Cl and the second Cl. In the equation, * marks a group on the surface.", "series": [{"series": "decomposition of an adsorbed fragment, as the face changes (reaction: SiH₂Cl* → SiH₂* + Cl*; crystal: Si; cover of the other sites: none; other atom's group: Cl)", "what_changes": "the face", "here": "(001)-2×1 with rebonded SB steps, at two neighbouring rebonded atoms at a step's foot (Si–SiH₂Cl and Si–Cl)"}, {"series": "decomposition of an adsorbed fragment, as the reaction changes (crystal: Si; face: (001)-2×1 with rebonded SB steps; cover of the other sites: none; site: two neighbouring rebonded atoms at a step's foot; other atom's group: Cl)", "what_changes": "the reaction", "here": "SiH₂Cl* → SiH₂* + Cl*, at two neighbouring rebonded atoms at a step's foot (Si–SiH₂Cl and Si–Cl)"}], "method": {"slab": "The slab has 7 atomic layers, and was built at the bulk's r²SCAN+rVV10 lattice constants. Its lowest two layers are held, as is the underside's ending of H. The top's reconstruction and cover were chosen, and weren't tested against others. For this record DFT relaxed all but the 128 held atoms of the slab's 273 (Si₂₀₅H₆₆Cl₂), in a periodic cell of 15.37 by 30.75 Å at 90° (4.73 nm²) that is 25 Å high.", "dft": "Plane-wave PAW DFT in our DFT code, with a cutoff of 510 eV (around which the plane waves fade out), the single k-point (0.25, 0.25), Gaussian smearing of 0.02 eV and a dipole correction. Structures were converged on r²SCAN+rVV10's own forces, to 0.03 eV/Å unless a doubt says otherwise, by our optimiser, in which a learned potential only chooses the next point. Each energy is then a single point with a search for lower electronic states, magnetic ones included. The values in HSE06-D3(BJ), rev-vdW-DF2 and RPBE are such single points on r²SCAN+rVV10's structures, and not those methods' own minima or saddles. RPBE has no dispersion term, so can put a state that dispersion binds, as it does a large adsorbed molecule, far too high.", "search": "Paths were searched with the potential PET-MAD (PET-MAD-S 1.6, learned from r²SCAN without spin), with D3(BJ) added. From 5 choices of reacting atoms it relaxed 96 poses with the bonds half made, tried to climb from 5 of them to saddles, and drove the bonds from 10 other starts, and found 7 paths, repeats included. The choices were of these sorts: the group's Cl moves to a surface Si atom that is two bonds from its site, and its Si atom bonds to a surface Si atom that is bonded to its site; the group's Cl moves to a surface Si atom that is two bonds from its site, and its Si atom bonds to a surface Si atom that is two bonds from its site; the group's Cl moves to a surface Si atom that is three or more bonds from its site, and its Si atom bonds to a surface Si atom that is bonded to its site; the group's Cl moves to a surface Si atom that is three or more bonds from its site, and its Si atom bonds to a surface Si atom that is two bonds from its site. 3 of the lowest paths were then tried in DFT. The record gives one that runs downhill from the gas if there is one, and otherwise the lowest, preferring those without side reactions. Each saddle has a negative curvature in DFT, and was followed down on both sides. A lower path, or another reaction altogether, may exist.", "zero_point_terms": "They are harmonic, from the vibrations of 15 atoms at and around the reacting bonds, with all the others held. Each is for r²SCAN+rVV10's own states, and needn't suit a method whose value is between others."}, "known_errors": ["This sort of step missed our check against measurements. Against a barrier that we estimated from the measured lifetime of SiH₃ on Si(001) and an assumed prefactor, with zero-point terms added and the lowest of our mechanisms, r²SCAN+rVV10 was 0.34 eV too low (36% of its size). On the same structures the error was 0.34 eV (37%) in HSE06-D3(BJ), 0.53 eV (56%) in rev-vdW-DF2, 0.40 eV (43%) in RPBE.", "In 94 random steps of this kind, a second search with two to four times the tries found a path more than 0.1 eV lower, or one with no barrier, in 6, where barriers averaged 1.0 eV. Six slower ones hadn't ended, and neither search can find a mechanism that wasn't among its routes.", "On our structures, mostly of non-metals, VASP's single points repeated 133 of r²SCAN+rVV10's barriers to 0.008 eV on average (1% of their mean size), and 159 reaction energies to 0.012 eV (1%). A finer k-mesh moved such values by under 0.01 eV on average (under 1%), and by 0.17 eV at most.", "Energies are electronic ones, extrapolated to no smearing, with no zero-point, thermal or entropy terms and no spin–orbit coupling. They hold for this slab and coverage, and the slab's size wasn't varied for this case."], "doubts": ["Some of these results are doubtful; see the notes after them."], "reacting_bonds": {"site_and_mechanism": "the group's Cl moves to a surface Si atom that is three or more bonds from its site, and its Si atom bonds to a surface Si atom that is bonded to its site", "bonds_to_form": ["Cl271–Si19", "Si270–Si27"], "bonds_to_break": ["Si270–Cl271"], "bonds_free_to_break_or_stay": ["Si23–Si27"]}, "outcome": "Two saddles were found on the path.", "values": [{"quantity": "barrier", "definition": "The energy of saddle 1 less that of the surface before the step. It's the path's largest rise from a minimum to a later saddle. The path itself starts 0.04 eV above the latter, and no barrier between those two was calculated.", "eV": {"r²SCAN+rVV10": 0.9, "HSE06-D3(BJ)": 1.09, "rev-vdW-DF2": 0.94, "RPBE": 1.1}, "agreement": "The slab's 3 methods with dispersion span 0.19 eV, or 21% of r²SCAN+rVV10's value.", "zero_point_term_to_add_eV": {"r²SCAN+rVV10": -0.05}}, {"quantity": "reverse barrier", "definition": "The energy of saddle 1 less that of the path's end. It's the largest such rise on the way back from the path's end.", "eV": {"r²SCAN+rVV10": 1.49, "HSE06-D3(BJ)": 1.67, "rev-vdW-DF2": 1.25, "RPBE": 1.26}, "agreement": "The slab's 3 methods with dispersion span 0.42 eV, or 28% of r²SCAN+rVV10's value.", "zero_point_term_to_add_eV": {"r²SCAN+rVV10": -0.05}}, {"quantity": "reaction energy", "definition": "The energy of the path's end less that of the surface before the step. It's negative where the step releases energy. The product is the minimum in which this path ends, and may not be the lowest.", "eV": {"r²SCAN+rVV10": -0.59, "HSE06-D3(BJ)": -0.58, "rev-vdW-DF2": -0.31, "RPBE": -0.16}, "agreement": "The slab's 3 methods with dispersion agree on the sign, and span 0.28 eV, or 47% of r²SCAN+rVV10's value. RPBE, without dispersion, has the same sign as r²SCAN+rVV10.", "zero_point_term_to_add_eV": {"r²SCAN+rVV10": 0.0}}, {"quantity": "reaction energy to the lowest product found", "definition": "The same equation's energy, to the lowest product of a separate search over sites and conformers, which a learned potential proposed and DFT relaxed. No path to that product was calculated. This case's series take this value. Its route or site, before it relaxed: the group's Cl moves to a surface Si atom that is three or more bonds from its site, and its Si atom bonds to a surface Si atom that is two bonds from its site. In it Si19 is bonded to Cl271, Si51, Si50 and Si15; Si22 is bonded to Si54, Si270, Si53 and Si26; Si270 is bonded to H272, H273, Si23 and Si22; Cl271 is bonded to Si19.", "eV": {"r²SCAN+rVV10": -0.73, "HSE06-D3(BJ)": -0.64, "rev-vdW-DF2": -0.49, "RPBE": -0.48}, "agreement": "The slab's 3 methods with dispersion agree on the sign, and span 0.24 eV, or 33% of r²SCAN+rVV10's value. RPBE, without dispersion, has the same sign as r²SCAN+rVV10."}], "rate_constants": {"about": "log₁₀ of rates in s⁻¹ over one saddle at one site, by harmonic transition-state theory. Each takes its method's energies, and r²SCAN+rVV10's quantum vibrations of the atoms that the zero-point terms cover, with those under 50 cm⁻¹ raised to that. The spread is that of the methods with dispersion. It isn't the whole error, since tunnelling, other paths, anharmonic motion and the other atoms' entropy are left out. None is given where a barrier is too low for the theory, or from a molecule that the method binds by under 3kT. They haven't been checked against measurements, and aren't rates of growth or etching.", "tables": [{"of": "From the surface before the step over saddle 1.", "rates": [{"celsius": 400, "log10_per_second": {"r²SCAN+rVV10": 6.4, "HSE06-D3(BJ)": 4.9, "rev-vdW-DF2": 6.1, "RPBE": 4.9}, "spread_in_decades": 1.5}, {"celsius": 600, "log10_per_second": {"r²SCAN+rVV10": 7.9, "HSE06-D3(BJ)": 6.8, "rev-vdW-DF2": 7.7, "RPBE": 6.8}, "spread_in_decades": 1.1}, {"celsius": 800, "log10_per_second": {"r²SCAN+rVV10": 8.9, "HSE06-D3(BJ)": 8.0, "rev-vdW-DF2": 8.7, "RPBE": 8.0}, "spread_in_decades": 0.9}, {"celsius": 1000, "log10_per_second": {"r²SCAN+rVV10": 9.5, "HSE06-D3(BJ)": 8.8, "rev-vdW-DF2": 9.4, "RPBE": 8.8}, "spread_in_decades": 0.7}]}, {"of": "Backwards from the path's end over saddle 1.", "rates": [{"celsius": 400, "log10_per_second": {"r²SCAN+rVV10": 2.6, "HSE06-D3(BJ)": 1.2, "rev-vdW-DF2": 4.4, "RPBE": 4.3}, "spread_in_decades": 3.2}, {"celsius": 600, "log10_per_second": {"r²SCAN+rVV10": 5.1, "HSE06-D3(BJ)": 4.1, "rev-vdW-DF2": 6.5, "RPBE": 6.5}, "spread_in_decades": 2.4}, {"celsius": 800, "log10_per_second": {"r²SCAN+rVV10": 6.7, "HSE06-D3(BJ)": 5.9, "rev-vdW-DF2": 7.8, "RPBE": 7.8}, "spread_in_decades": 1.9}, {"celsius": 1000, "log10_per_second": {"r²SCAN+rVV10": 7.8, "HSE06-D3(BJ)": 7.1, "rev-vdW-DF2": 8.7, "RPBE": 8.7}, "spread_in_decades": 1.6}]}]}, "notes": ["HSE06-D3(BJ)'s values are less sure, since the program warned of the surface before the step, saddle 1, saddle 2 and the path's end (dispersion reference change).", "rev-vdW-DF2's values are less sure, since the program warned of the surface before the step, saddle 1, saddle 2 and the path's end (unconfirmed state).", "In rev-vdW-DF2 the atoms' moments differ much from r²SCAN+rVV10's in the surface before the step, saddle 1, saddle 2 and the path's end.", "RPBE's values are less sure, since the program warned of the surface before the step and saddle 1 (unconfirmed state)."], "states": {"about": "All of these are r²SCAN+rVV10's, unless a key names another method. An atom's number is its place in the cell, and a bonded neighbour is any atom within about 1.3 times the sum of the covalent radii, which at a saddle can be a mere contact. Energies count from the surface before the step, with any arriving gas far away. An imaginary wavenumber is from DFT's curvature along a direction that the optimiser's model gave, so its size is a lower limit. Stiff vibrations are the harmonic ones above 1300 cm⁻¹, of the atoms around the reacting bonds alone. Bader's charges are left out where their basins were doubtful, and on a slab with covalent bonds between like atoms, where their signs can mislead. Löwdin's are on another scale, and are too positive by the electrons that their orbitals miss, as their mean shows. Atoms' moments are Hirshfeld's. A slab's gap and edges are those of the whole thin slab at its k-points, surface states and underside included, so they aren't the material's own. Those points omit Γ, so they can overstate even the slab's gap, and serve only to compare states. The dipole is the whole cell's, and is positive where its positive end is on top.", "in_order": [{"state": "the surface before the step", "is": "a minimum", "energy_eV": 0.0, "lengths_Å": {"Cl271–Si19": 7.08, "Si270–Si27": 3.98, "Si270–Cl271": 2.06, "Si23–Si27": 2.5}, "stiff_vibrations_per_cm": [2200, 2221], "bonded_neighbours_Å": {"Si19": "Si15 2.34, Si51 2.39, Si50 2.39", "Si23": "Si270 2.34, Si55 2.39, Si54 2.39, Si27 2.50", "Si27": "Si59 2.34, Si58 2.35, Si3 2.43, Si23 2.50", "Si270": "H273 1.48, H272 1.48, Cl271 2.06, Si23 2.34", "Cl271": "Si270 2.06"}, "loewdin_charges_e": {"Si19": -0.13, "Si23": 0.01, "Si27": 0.05, "Si270": 0.64, "Cl271": -0.25, "mean of all atoms": 0.04}, "moments_muB": {"cell": 0.0, "Si21": -0.56, "Si22": 0.55, "Si1": 0.37, "Si2": -0.36}, "gap_eV": {"r²SCAN+rVV10": 0.42, "HSE06-D3(BJ)": 0.7}, "band_edges_from_the_vacuum_eV": {"r²SCAN+rVV10": {"highest_filled": -5.09, "lowest_empty": -4.68}, "HSE06-D3(BJ)": {"highest_filled": -5.2, "lowest_empty": -4.5}}, "dipole_e_Å": -0.43}, {"state": "the path's start", "is": "a minimum", "energy_eV": 0.04, "lengths_Å": {"Cl271–Si19": 3.62, "Si270–Si27": 4.07, "Si270–Cl271": 2.07, "Si23–Si27": 2.49}}, {"state": "saddle 1", "is": "a saddle", "energy_eV": 0.9, "lengths_Å": {"Cl271–Si19": 2.32, "Si270–Si27": 4.4, "Si270–Cl271": 2.51, "Si23–Si27": 2.6}, "angles_deg": {"Si270–Cl271–Si19": 141, "Cl271–Si270–Si27": 143, "Si23–Si27–Si270": 25}, "imaginary_wavenumber_per_cm": 247, "stiff_vibrations_per_cm": [2204, 2241], "bonded_neighbours_Å": {"Si19": "Cl271 2.32, Si51 2.33, Si50 2.33, Si15 2.38", "Si23": "Si270 2.31, Si55 2.37, Si54 2.38, Si27 2.60", "Si27": "Si58 2.37, Si3 2.37, Si59 2.37, Si23 2.60", "Si270": "H272 1.48, H273 1.48, Si23 2.31, Cl271 2.51", "Cl271": "Si19 2.32, Si270 2.51"}, "loewdin_charges_e": {"Si19": 0.27, "Si23": 0.01, "Si27": 0.0, "Si270": 0.45, "Cl271": -0.22, "mean of all atoms": 0.04}, "moments_muB": {"cell": 0.0, "Si21": -0.56, "Si22": 0.55, "Si15": -0.51, "Si7": 0.38}, "gap_eV": {"r²SCAN+rVV10": 0.2, "HSE06-D3(BJ)": 0.33}, "dipole_e_Å": -0.27}, {"state": "intermediate 1", "is": "a minimum", "energy_eV": 0.48, "lengths_Å": {"Cl271–Si19": 2.08, "Si270–Si27": 4.14, "Si270–Cl271": 3.91, "Si23–Si27": 2.52}}, {"state": "saddle 2", "is": "a saddle", "energy_eV": 0.74, "lengths_Å": {"Cl271–Si19": 2.08, "Si270–Si27": 2.95, "Si270–Cl271": 5.37, "Si23–Si27": 2.5}, "angles_deg": {"Si270–Cl271–Si19": 115, "Cl271–Si270–Si27": 128, "Si23–Si27–Si270": 49}, "imaginary_wavenumber_per_cm": 197, "stiff_vibrations_per_cm": [2160, 2200], "bonded_neighbours_Å": {"Si19": "Cl271 2.08, Si51 2.36, Si50 2.36, Si15 2.39", "Si23": "Si270 2.30, Si55 2.35, Si54 2.36, Si27 2.50", "Si27": "Si59 2.35, Si58 2.35, Si3 2.42, Si23 2.50", "Si270": "H272 1.49, H273 1.49, Si23 2.30", "Cl271": "Si19 2.08"}, "loewdin_charges_e": {"Si19": 0.4, "Si23": 0.06, "Si27": 0.07, "Si270": 0.24, "Cl271": -0.24, "mean of all atoms": 0.04}, "moments_muB": {"cell": 0.0, "Si15": -0.57, "Si21": 0.56, "Si22": -0.54, "Si270": 0.47}, "gap_eV": {"r²SCAN+rVV10": 0.23, "HSE06-D3(BJ)": 0.44}, "dipole_e_Å": -0.36}, {"state": "the path's end", "is": "a minimum", "energy_eV": -0.59, "lengths_Å": {"Cl271–Si19": 2.08, "Si270–Si27": 2.35, "Si270–Cl271": 5.86, "Si23–Si27": 3.74}, "stiff_vibrations_per_cm": [2172, 2195], "bonded_neighbours_Å": {"Si19": "Cl271 2.08, Si51 2.36, Si50 2.36, Si15 2.39", "Si23": "Si270 2.32, Si54 2.33, Si55 2.33", "Si27": "Si270 2.35, Si59 2.36, Si3 2.36, Si58 2.37", "Si270": "H272 1.49, H273 1.49, Si23 2.32, Si27 2.35", "Cl271": "Si19 2.08"}, "loewdin_charges_e": {"Si19": 0.4, "Si23": 0.02, "Si27": 0.05, "Si270": 0.28, "Cl271": -0.23, "mean of all atoms": 0.04}, "moments_muB": {"cell": 0.0, "Si15": 0.57, "Si21": -0.56, "Si23": -0.54, "Si22": 0.53}, "gap_eV": {"r²SCAN+rVV10": 0.44, "HSE06-D3(BJ)": 0.71}, "dipole_e_Å": -0.42}]}, "structures": {"about": "Positions in Å of the reacting groups and the atoms that hold them, with the vacuum along +z. The slab is periodic in its plane, so two bonded atoms may be printed a cell apart. The minima and saddles are r²SCAN+rVV10's.", "the path's start": "Si3 8.35 15.02 14.94; Si15 7.69 2.60 13.46; Si19 7.68 4.90 13.53; Si23 7.71 10.62 13.72; Si27 7.75 13.10 13.57; Si50 5.78 5.69 12.42; Si51 9.59 5.68 12.43; Si54 5.78 9.85 12.53; Si55 9.59 9.81 12.50; Si58 5.78 13.45 12.34; Si59 9.62 13.36 12.17; Si270 7.62 9.76 15.89; Cl271 8.00 7.73 15.76; H272 8.61 10.36 16.82; H273 6.26 9.92 16.46", "saddle 1": "Si3 8.63 15.04 14.47; Si15 7.69 2.66 13.58; Si19 7.69 5.04 13.51; Si23 7.71 10.41 13.74; Si27 7.75 13.01 13.64; Si50 5.77 5.69 12.36; Si51 9.61 5.68 12.36; Si54 5.76 9.82 12.50; Si55 9.63 9.80 12.48; Si58 5.79 13.42 12.38; Si59 9.60 13.36 12.20; Si270 7.51 9.08 15.62; Cl271 7.70 6.61 15.22; H272 8.54 9.14 16.69; H273 6.15 9.07 16.20", "saddle 2": "Si3 8.50 15.07 14.67; Si15 7.69 2.58 13.55; Si19 7.69 4.97 13.62; Si23 7.71 10.55 13.57; Si27 7.74 13.05 13.56; Si50 5.79 5.68 12.41; Si51 9.58 5.67 12.41; Si54 5.72 9.82 12.52; Si55 9.65 9.80 12.48; Si58 5.76 13.44 12.36; Si59 9.63 13.36 12.19; Si270 7.67 11.12 15.80; Cl271 7.69 5.76 15.54; H272 8.91 11.80 16.27; H273 6.46 11.93 16.14", "the path's end": "Si3 8.36 15.34 15.08; Si15 7.69 2.59 13.54; Si19 7.68 4.97 13.61; Si23 7.68 9.74 13.75; Si27 7.74 13.48 13.77; Si50 5.78 5.67 12.39; Si51 9.59 5.67 12.40; Si54 5.72 9.71 12.49; Si55 9.62 9.70 12.46; Si58 5.79 13.47 12.42; Si59 9.56 13.38 12.27; Si270 7.69 11.59 15.16; Cl271 7.68 5.74 15.54; H272 8.88 11.60 16.04; H273 6.46 11.63 16.00"}, "notes_on_the_results": {"doubts": ["In at least one state a bare dimer is flat, with opposed spins, where the clean face's are buckled. The values may include that change, whose sign depends on the method.", "The program warned of the lowest product in HSE06-D3(BJ) (dispersion reference change).", "The program warned of the electronic state or energy of the path's start (unconfirmed state).", "The program warned of the electronic state or energy of saddle 2 (changed order)."]}, "run_times": ["relaxations with the learned potential PET-MAD and D3(BJ) (273 atoms): 85 s on 8 vCPUs (Intel Xeon).", "r²SCAN+rVV10 relaxation in our DFT code, with the learned potential PET-MAD choosing the steps, 6 runs (273 atoms): 509 to 2,246 s each on 16 vCPUs (AMD EPYC, Intel Xeon).", "a run of our DFT code that needed more memory, 38 runs (273 atoms): 125 to 1,093 s each on 16 vCPUs (AMD EPYC, Intel Xeon).", "r²SCAN+rVV10 single point in our DFT code, with a search for lower electronic states, 21 runs (273 atoms): 728 to 7,936 s each on 32 vCPUs (AMD EPYC, AMD EPYC 9755, Intel Xeon).", "r²SCAN+rVV10 relaxation in our DFT code, with the learned potential PET-MAD choosing the steps, 11 runs (273 atoms): 430 to 4,934 s each on 32 vCPUs (AMD EPYC, Intel Xeon).", "search for the step's paths with the learned potential PET-MAD and D3(BJ) (273 atoms): 3,825 s on 16 vCPUs (Intel Xeon).", "r²SCAN+rVV10 search for saddles and their ends in our DFT code, with the learned potential PET-MAD choosing the steps (273 atoms): 32,656 s on 32 vCPUs (AMD EPYC).", "rev-vdW-DF2 single point in our DFT code, with a search for lower electronic states, 2 runs (273 atoms): 789 to 924 s each on 32 vCPUs (AMD EPYC, Intel Xeon).", "RPBE single point in our DFT code, with a search for lower electronic states, 2 runs (273 atoms): 2,016 to 2,052 s each on 16 vCPUs (AMD EPYC, Intel Xeon).", "HSE06-D3(BJ) single point in our DFT code, with a search for lower electronic states (273 atoms): 78 s on one H200.", "rev-vdW-DF2 single points on 3 structures in our DFT code, with a search for lower electronic states (273 atoms): 2,493 s on 32 vCPUs (AMD EPYC).", "RPBE single points on 3 structures in our DFT code, with a search for lower electronic states (273 atoms): 24,871 s on 16 vCPUs (Intel Xeon).", "HSE06-D3(BJ) single points on 3 structures in our DFT code, with a search for lower electronic states (273 atoms): 180 s on one H200.", "r²SCAN+rVV10 force constants by finite differences in our DFT code, 2 runs (273 atoms): 25,160 to 32,692 s each on 16 vCPUs (Intel Xeon).", "r²SCAN+rVV10 force constants by finite differences in our DFT code, 2 runs (273 atoms): 27,256 to 37,101 s each on 32 vCPUs (Intel Xeon).", "search for the lowest product with the learned potential PET-MAD and D3(BJ) (273 atoms): 1,209 s on 16 vCPUs (AMD EPYC).", "HSE06-D3(BJ) single point in our DFT code, with a search for lower electronic states (273 atoms): 62 s on one H100."]}